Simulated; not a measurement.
{"formula": "Ta3Nb3Ru2", "space_group": "Immm", "property": "Bader charges", "method": {"name": "r²SCAN, with Bader's analysis of the density", "program": "our DFT code", "known_error": "In our tests on over 100 crystals, our DFT code's and VASP's mean charges of an element differed by 0.01 e in the median, and by about 0.3 e at most, in perchlorates, where our DFT code's match a calculation with all the electrons."}, "notes": ["Sites are numbered by element in the order of the structure's list, and are given only where an element's atoms differ by 0.05 e or more.", "A Bader charge is not an oxidation state: in a salt it's usually smaller, and in an alloy it also counts how the atoms share the space.", "Our own script averages the atoms' charges, and gives any maximum of the density on a bond between two like atoms of a non-metal or metalloid to those atoms.", "Electrons between the atoms, as in an electride, count as an atom's unless the density has a maximum there.", "The values leave out spin–orbit coupling."], "values": {"mean_charges_e": {"Ta": 0.32, "Nb": 0.5, "Ru": -1.23}, "charges_of_unlike_sites_e": {"Ta1": -0.07, "Ta2": 0.52, "Nb1": 0.23, "Nb2": 0.64}, "mean_basin_volumes_Å3": {"Ta": 16.6, "Nb": 15.4, "Ru": 19.3}}, "structure": {"cell": {"a": 4.544, "b": 4.543, "c": 13.048}, "sites": [["Ta", "2a", 0, 0, 0], ["Ta", "4j", 0.5, 0, 0.3709], ["Nb", "2c", 0.5, 0.5, 0], ["Nb", "4j", 0.5, 0, 0.1276], ["Ru", "4i", 0, 0, 0.2498]], "relaxed_in": "r²SCAN", "starting_structure": "a calculated one from the Alexandria database"}, "ground_state": {"method": "r²SCAN", "program": "our DFT code", "energy_above_hull_meV_per_atom": 30, "magnetic_order": "none"}, "run_times": {"this_property": ["Our DFT code, r²SCAN single point with Bader charges (8 atoms, 768 k-points): 33 s on 16 vCPUs (AMD EPYC)."]}}